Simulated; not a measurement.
{"material": "amorphous Ta₅₂Nb₄₁Ge₇ oxide", "nominal_atomic_percent": {"Ge": 2.02, "Nb": 11.83, "O": 71.14, "Ta": 15.01}, "how_its_cells_were_made": "The learned potential PET-MAD-S 1.6 cooled 6 melts of about 97 atoms (starting temperature 4100 to 4400 K) at 90 to 98 K/ps, with its pressure corrected to DFT's, to 45% of their starting temperature, and then to 300 K in a few ps. VASP, in r²SCAN+rVV10 without spin, then relaxed each glass's atoms and volume at 0 K. Springs kept the hot anions from pairing. So fast a quench leaves more disorder than a real glass has, and the composition may really crystallise or unmix.", "cell": "Number 1 of 6. One cell's values scatter about the glass's.", "atoms_in_the_cell": {"Ge": 2, "Nb": 11, "O": 69, "Ta": 15}, "structure": {"method": "A learned potential's quench, last relaxed in r²SCAN+rVV10 by our DFT code.", "cubic_cell_side_angstrom": 11.292, "positions_angstrom": {"Ge": [[2.92, 4.58, 11.22], [8.08, 0.34, 0.1]], "Nb": [[5.13, 10.84, 4.36], [4.93, 10.51, 0.47], [10.98, 9.98, 10.26], [7.38, 3.44, 10.39], [1.66, 10.42, 5.77], [3.87, 1.89, 1.69], [6.68, 4.0, 2.58], [1.97, 7.44, 4.07], [9.95, 6.53, 10.85], [5.09, 0.32, 7.51], [6.69, 2.37, 5.82]], "O": [[4.87, 1.09, 5.55], [8.54, 5.48, 7.7], [6.98, 0.66, 4.4], [0.07, 0.65, 9.7], [10.82, 6.03, 9.39], [4.84, 8.63, 0.77], [8.24, 9.33, 6.4], [6.65, 7.49, 7.8], [3.32, 7.46, 2.99], [6.27, 9.23, 4.06], [5.44, 3.37, 6.69], [0.57, 6.31, 3.38], [1.32, 9.47, 9.32], [6.47, 3.39, 0.66], [3.36, 10.48, 4.59], [0.71, 10.31, 0.78], [0.77, 0.4, 7.03], [0.01, 9.46, 6.04], [9.7, 0.1, 5.11], [7.95, 0.96, 1.72], [10.7, 8.2, 11.08], [10.51, 5.51, 1.07], [8.68, 9.79, 2.99], [4.23, 1.79, 8.33], [5.59, 5.46, 2.3], [9.45, 10.66, 11.19], [6.7, 10.6, 11.14], [1.18, 9.35, 3.6], [3.02, 10.68, 7.29], [1.42, 4.6, 10.41], [7.44, 7.18, 4.84], [10.63, 0.58, 2.69], [4.92, 11.04, 2.33], [2.33, 8.49, 5.86], [5.01, 10.51, 9.02], [2.42, 0.76, 2.22], [4.61, 1.22, 0.17], [1.88, 6.43, 8.13], [8.42, 4.53, 2.39], [6.01, 6.33, 10.58], [4.36, 5.54, 7.63], [9.41, 0.72, 7.71], [9.52, 5.0, 4.83], [1.08, 0.6, 4.51], [8.25, 3.0, 6.61], [3.75, 8.13, 8.43], [4.86, 7.45, 5.85], [5.55, 10.05, 6.23], [3.51, 6.1, 0.52], [0.01, 5.23, 6.82], [0.02, 3.56, 3.33], [10.09, 9.68, 8.6], [2.92, 3.44, 1.26], [2.37, 3.72, 7.94], [6.76, 3.66, 4.4], [5.2, 2.49, 2.78], [8.38, 7.29, 9.98], [4.14, 3.95, 10.13], [10.74, 3.39, 8.5], [6.97, 7.54, 1.7], [8.55, 4.81, 10.49], [2.53, 6.07, 5.34], [9.09, 2.21, 3.87], [10.82, 2.65, 6.06], [3.3, 10.29, 10.86], [6.42, 4.22, 8.97], [9.39, 7.04, 3.01], [8.1, 1.69, 10.26], [6.77, 1.0, 7.37]], "Ta": [[8.6, 0.37, 3.45], [0.96, 10.88, 2.49], [0.92, 4.89, 8.52], [9.65, 4.4, 6.55], [3.28, 6.9, 6.86], [9.74, 10.3, 6.77], [7.86, 8.09, 3.2], [4.25, 3.73, 8.25], [3.14, 9.73, 8.99], [10.3, 5.31, 2.98], [5.24, 6.81, 0.89], [11.0, 1.53, 8.11], [6.47, 8.32, 6.02], [7.27, 6.2, 8.95], [10.92, 2.01, 4.3]]}}, "density": {"method": "The volume that VASP's r²SCAN+rVV10 gave after the learned potential's quench.", "known_error": "It was 4% from the measured density (root mean square) in 45 oxide glasses and dense films.", "g_per_cm3": 5.75}, "thermal_conductivity": {"method": "Calculated by the harmonic theory of Allen and Feldman, in r²SCAN+rVV10 without spin, by our plane-wave PAW DFT code. That relaxed the cell's atoms again at its volume, to 0.003 eV/Å, and found its force constants by perturbation theory, at 500 eV and Γ. They were interpolated to 4×4×4 wavevectors, with the long-ranged forces of the Born charges. A mode's diffusivity sums its couplings to the others by the heat flux, and we gave that sum's delta function a Gaussian's standard deviation of 1.1 meV, which is four spacings of the lower half of the modes. The modes have Bose–Einstein statistics, and the structure is frozen at every temperature. Anharmonicity, the long free paths of sound waves, any electrons' heat and a film's interfaces are left out.", "known_error": "It usually reads low, and it failed its check on films. For about 55 bulk oxide glasses at room temperature, it gave a median 0.8 of the measured value, and 0.65 to 1.1 for eight in ten. About a quarter of those were measured as diffusivities, which we multiplied by our own heat capacities. For 19 oxide and nitride films the median was 0.8 too, but that range was 0.5 to 1.6, and it predicted the changes between one laboratory's films no better than assuming none. In–Zn and In–Ga–Zn oxides read 0.45 to 0.75, and no oxide of Hf or Zr could be checked. Other temperatures are nearly unchecked, and the cold values can be much lower still, as Si₃N₄'s was at 100 K.", "cautions": ["Some of these results are doubtful; see the notes after them."], "at_300_k_w_per_m_k": 0.655, "along_x_y_and_z_at_300_k_w_per_m_k": [0.647, 0.674, 0.644], "by_temperature_w_per_m_k": {"100 K": 0.359, "150 K": 0.474, "200 K": 0.554, "250 K": 0.612, "300 K": 0.655, "400 K": 0.713, "500 K": 0.747, "600 K": 0.768}, "notes_on_the_results": {"cautions": ["In this cell, some interpolated modes away from Γ are imaginary, and are left out.", "It had an imaginary mode of 1.7 cm⁻¹ at Γ, and was pushed along that and relaxed again."]}}, "dielectric_response": {"method": "Perturbation theory in r²SCAN+rVV10 by our DFT code, on a shifted 2×2×2 mesh, with the ions' part from the harmonic modes at Γ. One soft mode can dominate that part in a cell.", "known_error": "These weren't themselves checked against measurements. In 356 oxide cells both constants were a median 2% above those of a method in VASP, whose static constant erred by about 25% against measured oxides. That one was 1.6 to 1.8 times too high for five of nine films with much La or Zr, and only 0.4 to 0.6 of the four highest measured constants, those of Nb₂O₅, SrTa₂O₆, LaLuO₃ and a bismuth borate.", "electronic_dielectric_constant": 4.17, "static_dielectric_constant": 19.9, "mean_born_charges_e": {"Ge": 4.19, "Nb": 6.07, "O": -2.48, "Ta": 6.41}}, "run_times": ["r²SCAN+rVV10 relaxation, perturbation theory with a field and Allen–Feldman sums in our DFT code (97 atoms): 1,092 s on 16 vCPUs (AMD EPYC)."]}